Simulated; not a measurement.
{"formula": "SrHgSn", "space_group": "P6_3mc", "property": "surface energy and work function", "of": {"face": "(1 0 -1 0)", "termination": "half a plane of Sr, with HgSn at 1.42 Å beneath it as cut"}, "method": {"name": "r²SCAN on a slab", "program": "dft", "known_error": "In our r²SCAN tests, work functions were 0.2 eV too low on average and up to 0.7 (37 faces of 16 crystals), and five elements' mean surface energies within 21% of measurement; compounds' are untested."}, "notes": ["The surface stress is rough: in our test on one face of a metal, it went from 0.8 to 1.9 N/m with the mesh and the thickness.", "The cut leaves half of one plane on each side, and a face that ends in a whole plane can have very different values.", "The cut breaks 14.6 Sr–Hg (3.32 to 3.77 Å), 14.6 Sr–Sn (3.38 to 3.70 Å) and 4.9 Hg–Sn (2.92 Å) bonds per nm², for the two new faces together.", "The slab is bare and stoichiometric. A learned potential (PET-OMat) chose its cut and starting positions, from which r²SCAN relaxed it, with its middle held. A reconstruction may have been missed, and no other thickness was tried.", "The values leave out spin–orbit coupling."], "caution": "The crystal's structure or ground state is in some doubt; see the notes after the results.", "structure": {"cell": {"a": 4.932, "c": 8.345}, "sites": [["Sr", "2a", 0, 0, 0], ["Hg", "2b", "1/3", "2/3", 0.2046], ["Sn", "2b", "1/3", "2/3", 0.7825]], "relaxed_in": "r²SCAN", "starting_structure": "a calculated one from the Materials Project", "slab": {"atoms": 24, "thickness_A": 17.1, "surface_cell": {"a": 4.93, "b": 8.34, "gamma": 90.0}}}, "values": {"surface_energy_J_per_m2": 0.84, "work_function_eV": 2.34, "tensile_surface_stress_averaged_over_directions_N_per_m": 0.3, "outer_atoms_move_out_from_slab_middle_A": {"Sr": -0.32}}, "ground_state": {"method": "r²SCAN", "program": "dft", "energy_above_hull_meV_per_atom": 0, "magnetic_order": "none"}, "notes_on_the_results": {"notes": ["Another cut of this face gives 0.86 J/m², as the mean of its two sides.", "The remaining notes are on the crystal's structure and ground state.", "Learned potentials relaxed some other structures of this formula and put them higher, and DFT didn't calculate them, so one may still be lower."]}, "run_times": {"this_property": ["The learned potential PET-OMat, first guess at the structure, which DFT may not use (6 atoms): 10 s on 4 vCPUs (AMD EPYC).", "The learned potential PET-OMat, screening and relaxations of candidate slabs, 3 runs (at most 112 atoms): from 29 s (1 face) to 5.0 min (12 faces) on 16 vCPUs (AMD EPYC), summing to 6.4 min.", "r²SCAN relaxation in a fixed cell, 6 runs (cell with vacuum): from 17 s (12 atoms, 64 k-points, 6 steps) to 6.8 min (60 atoms, 16 k-points, 9 steps) on 16 vCPUs (AMD EPYC), summing to 13 min.", "r²SCAN single point, 7 runs: from 22 s (12 atoms, 616 k-points) to 4.2 min (60 atoms, 30 k-points, cell with vacuum) on 16 vCPUs (AMD EPYC), summing to 10 min.", "r²SCAN single point, 4 runs: from 21 s (6 atoms, 968 k-points) to 1.7 min (6 atoms, 1,210 k-points) on 4 vCPUs (AMD EPYC), summing to 4.0 min.", "Together these used 8.0 vCPU-hours.", "These runs were for 6 cuts of its faces together."]}}